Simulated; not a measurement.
{"formula": "Y4PSe3", "space_group": "Cmmm", "property": "Bader charges", "method": {"name": "r²SCAN, with Bader's analysis of the density", "program": "our DFT code", "known_error": "In our tests on over 100 crystals, our DFT code's and VASP's mean charges of an element differed by 0.01 e in the median, and by about 0.3 e at most, in perchlorates, where our DFT code's match a calculation with all the electrons."}, "notes": ["Sites are numbered by element in the order of the structure's list, and are given only where an element's atoms differ by 0.05 e or more.", "A Bader charge is not an oxidation state: in a salt it's usually smaller, and in an alloy it also counts how the atoms share the space.", "Our own script averages the atoms' charges, and gives any maximum of the density on a bond between two like atoms of a non-metal or metalloid to those atoms.", "Electrons between the atoms, as in an electride, count as an atom's unless the density has a maximum there."], "caution": "The crystal's structure or ground state is in some doubt; see the notes after the results.", "structure": {"cell": {"a": 8.19, "b": 11.502, "c": 4.034}, "sites": [["Y", "4g", 0.27, 0, 0], ["Y", "4j", 0, 0.2624, 0.5], ["P", "2c", 0.5, 0, 0.5], ["Se", "2d", 0, 0, 0.5], ["Se", "4e", 0.25, 0.25, 0]], "relaxed_in": "r²SCAN", "starting_structure": "a calculated one from the Alexandria database"}, "values": {"mean_charges_e": {"Y": 1.73, "P": -2.2, "Se": -1.58}, "charges_of_unlike_sites_e": {"Se1": -1.52, "Se2": -1.61}, "mean_basin_volumes_Å3": {"Y": 15.9, "P": 30.7, "Se": 32.0}}, "ground_state": {"method": "r²SCAN", "program": "our DFT code", "energy_above_hull_meV_per_atom": 0, "magnetic_order": "none"}, "notes_on_the_results": {"notes": ["The remaining notes are on the crystal's structure and ground state.", "Learned potentials relaxed some other structures of this formula and put them higher, and DFT didn't calculate them, so one may still be lower."]}, "run_times": {"this_property": ["Our DFT code, r²SCAN single point with Bader charges (8 atoms, 432 k-points): 28 s on 4 vCPUs (AMD EPYC)."]}}